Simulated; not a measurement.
{"material": "amorphous SiO₂/largely crystalline HfO₂ with an oxide layer of 75% Pb and 25% Sm", "family": "dipole layers between amorphous silica and largely crystalline hafnia", "design": {"dopant": "Pb", "codopant": "Sm", "share": 25}, "added_cations_1e14_per_cm2": {"Pb": 5.44, "Sm": 1.81}, "method": "Learned potentials made this structure. NEP89 quenched the two films, and PET-MAD relaxed them, and then, with every mass set to 25 u, melted the middle of the stack at 5000 K, held it at 3200 K for 4.5 ps, cooled it to 1400 K in 9 ps and then to 100 K, and relaxed it. r²SCAN in our DFT code at 500 eV (PAW, Γ point, dipole correction) then relaxed it for up to 12 steps, towards 0.12 eV/Å. Atoms tagged 0 stayed where the potentials put them, and those tagged 2 moved as one body. The undoped stacks' and crystalline oxides' values were calculated beforehand in our DFT code, with the same PAW files. A threshold shift is the vacuum step of a blank, which is the same stack with a layer of HfO₂, less this stack's. The learned potential is poor for open 4f shells, so it melted Y in place of Sm, and only the DFT relaxation tells the two apart. There Sm is trivalent, with its 4f electrons held in the core, so their levels are left out of the gap.", "check_against_measurements": "This method missed its check: for six elements, differences between mean shifts were 0.32 V off, where 0.25 was allowed and predicting no change gives 0.44. That supports a large change's direction, and not its size. The other quantities are unchecked. No measured shift was compared for Pb. No measured shift was compared for Sm.", "limits": "There is no silicon channel, gate metal or fixed charge, and the layer was put at the interface by hand. The potentials have no explicit long-range electrostatics. PET-MAD's energies favour large dipoles more than r²SCAN's do, so it probably exaggerates differences between layers. The slab's free faces can set its gap. The melt's height is fixed by an assumed volume for each oxide, which the added thickness mostly repeats.", "note": "This is one small glass. Its step scatters from glass to glass by 0.6 to 1.2 V, depending on the layer, so only the mean of many is a prediction. A state's shares are as our DFT code divides it among the atoms, and another division would give other shares.", "caution": "Some of these results are doubtful; see the notes after them.", "zero_of_the_shifts": "The blank only adds HfO₂ to HfO₂, which should shift nothing, yet its vacuum step lies 0.26 ± 0.05 V from that of the stack with no layer, for an unknown cause. So the zero of these shifts is unsure by about that much, and those from the blank were mostly more negative than the measured ones.", "threshold_shift_of_all_cells_V": {"mean": -0.701, "standard_error": 0.072, "cells": 126, "mean_from_the_stack_with_no_layer": -0.436}, "r2SCAN": {"vacuum_step_hafnia_less_silica_eV": -1.35, "slab_gap_eV": 3.668, "highest_filled_state_shares": {"Si": 0.02, "O": 0.76, "Hf": 0.02, "Pb": 0.2, "Sm": 0.0}, "lowest_empty_state_shares": {"Si": 0.03, "O": 0.4, "Hf": 0.0, "Pb": 0.57, "Sm": 0.0}, "threshold_shift_V": -0.491, "largest_force_left_eV_per_angstrom": 0.055, "dopants": {"Pb": {"effective_coordination_number": 3.06, "oxygen_bond_angstrom": 2.307, "share_of_its_oxygens_on_Si": 0.59, "share_of_its_oxygens_on_Hf": 0.47}, "Sm": {"effective_coordination_number": 5.44, "oxygen_bond_angstrom": 2.333, "share_of_its_oxygens_on_Si": 0.5, "share_of_its_oxygens_on_Hf": 0.6}}, "Si_O_Si_bridges": 40, "oxygens_on_one_Si": 16, "O_O_bonds": 0}, "structure_from_the_learned_potentials": {"cell_angstrom": [10.5, 10.5, 30.0], "elements": "Si O O O O Si Si O O O Si O Si O O Si Si O Si Si O O O O O O O Si O O Si O O O O O O O Si O Si Si O O Si O Si O O O O Si O O O O Si O O O Si O O Si O O Si O O Si Si Si O O O O Hf O O Hf Hf O O O O O Hf O O O O O Hf O O O Hf O O O O O O Hf O O Hf Hf Hf O O O O O Hf O O Hf Hf Hf O O Hf O O Hf O O O O Hf Hf O O Hf O Hf O Hf Hf O Hf Hf O Pb O Pb Sm Pb Pb Sm Pb O O O O O Pb O O O", "tags": "11111010010010001101010101001101001111001001101010010010000111100101101111211121121112111212112221221111212212122111111222222121212211222212222211111111111111111", "positions_angstrom": [[9.137, 2.606, 12.777], [6.165, 9.995, 12.499], [0.372, 5.513, 17.683], [0.078, 8.254, 14.015], [8.595, 4.039, 13.293], [1.683, 9.349, 6.116], [0.616, 6.918, 10.484], [3.358, 4.165, 8.712], [4.925, 0.256, 5.874], [1.916, 7.675, 11.198], [9.61, 0.079, 6.301], [5.833, 0.377, 8.341], [7.793, 5.277, 14.089], [0.012, 7.313, 8.993], [5.95, 8.423, 5.544], [5.747, 9.278, 8.611], [7.934, 2.25, 10.203], [8.651, 9.233, 12.41], [7.364, 8.308, 6.389], [7.702, 0.034, 12.19], [2.105, 6.207, 7.96], [5.428, 1.176, 15.995], [8.967, 1.576, 6.123], [0.067, 2.37, 13.504], [4.511, 8.769, 7.665], [5.739, 8.816, 10.143], [7.072, 8.589, 7.972], [4.584, 9.181, 6.071], [9.256, 2.628, 11.146], [3.859, 10.247, 11.152], [1.116, 0.447, 8.421], [6.244, 5.159, 13.672], [8.209, 4.13, 6.813], [3.106, 8.949, 5.393], [8.134, 5.208, 15.652], [3.209, 5.716, 12.741], [8.173, 1.294, 13.152], [7.621, 0.695, 10.701], [8.014, 2.541, 7.045], [8.266, 6.064, 8.713], [9.436, 7.871, 12.957], [0.682, 6.831, 7.588], [0.907, 7.991, 6.51], [1.643, 0.874, 15.05], [5.061, 9.284, 11.538], [1.533, 2.036, 8.406], [1.598, 1.799, 13.709], [8.243, 2.182, 8.617], [1.323, 5.422, 10.244], [2.145, 10.183, 7.428], [6.48, 2.259, 6.637], [2.607, 0.708, 10.909], [10.131, 0.107, 7.858], [10.202, 5.732, 6.932], [6.819, 3.378, 10.513], [7.892, 6.78, 6.219], [8.597, 5.654, 7.163], [3.987, 2.076, 7.446], [8.492, 9.428, 5.981], [9.934, 7.074, 11.566], [3.306, 6.899, 11.643], [3.819, 6.234, 10.199], [8.371, 6.752, 13.523], [5.31, 1.259, 7.078], [0.48, 10.253, 5.422], [3.304, 1.998, 10.167], [3.064, 2.584, 8.644], [1.458, 0.03, 9.962], [4.405, 7.964, 12.206], [2.675, 5.5, 9.279], [1.907, 5.71, 17.173], [5.537, 1.905, 17.406], [0.156, 7.918, 20.684], [7.151, 8.0, 20.632], [1.903, 9.276, 22.793], [0.149, 2.66, 20.706], [7.176, 9.462, 19.026], [3.577, 2.656, 20.834], [8.901, 9.276, 22.792], [3.466, 9.403, 18.979], [1.889, 6.818, 20.408], [3.653, 8.95, 24.606], [8.917, 8.266, 18.929], [3.426, 9.563, 16.959], [0.157, 0.134, 20.885], [1.898, 1.303, 22.592], [10.358, 4.0, 19.056], [0.175, 5.381, 20.729], [3.618, 5.412, 20.982], [5.402, 4.024, 22.792], [1.793, 8.292, 18.859], [8.903, 4.028, 22.795], [5.388, 6.956, 20.455], [3.684, 0.119, 20.793], [3.652, 1.257, 24.546], [0.151, 6.509, 24.556], [3.654, 10.389, 23.075], [6.735, 2.988, 17.497], [7.152, 6.508, 24.551], [1.903, 4.028, 22.79], [8.898, 0.329, 18.895], [7.119, 0.402, 20.881], [10.458, 2.561, 17.566], [5.264, 1.451, 20.562], [0.155, 3.698, 24.605], [5.664, 0.734, 18.65], [5.402, 7.804, 24.182], [0.151, 10.391, 23.076], [7.037, 4.38, 18.95], [7.151, 3.698, 24.607], [8.52, 3.127, 19.594], [0.151, 8.952, 24.605], [8.9, 1.304, 22.595], [5.388, 5.605, 18.906], [3.832, 4.146, 19.407], [7.214, 9.414, 17.07], [5.748, 3.275, 20.024], [9.008, 1.463, 20.544], [8.872, 6.811, 20.458], [8.901, 7.804, 24.182], [8.903, 6.555, 22.598], [3.653, 6.508, 24.554], [5.401, 2.552, 24.181], [5.4, 1.303, 22.595], [0.152, 1.258, 24.548], [1.873, 1.667, 20.486], [7.15, 8.949, 24.606], [1.916, 3.34, 19.08], [5.4, 6.551, 22.598], [3.568, 7.932, 20.623], [8.902, 2.553, 24.181], [1.901, 7.805, 24.185], [2.577, 3.076, 13.874], [7.188, 5.446, 20.925], [0.152, 5.143, 23.082], [5.403, 9.274, 22.789], [3.653, 5.142, 23.08], [7.153, 1.257, 24.552], [0.109, 9.415, 19.146], [7.152, 5.14, 23.08], [1.901, 6.555, 22.601], [1.902, 2.553, 24.177], [7.153, 10.391, 23.078], [3.652, 3.699, 24.605], [7.158, 5.644, 10.461], [5.331, 8.539, 18.993], [4.767, 3.843, 12.756], [1.536, 9.059, 15.673], [9.139, 6.873, 16.714], [9.059, 0.933, 16.629], [2.057, 2.176, 17.03], [5.424, 9.491, 15.739], [1.972, 0.984, 12.354], [2.697, 5.82, 18.621], [8.673, 5.59, 18.762], [4.14, 2.673, 17.839], [2.311, 4.361, 16.343], [1.493, 5.07, 14.202], [0.1, 9.695, 17.082], [1.961, 6.932, 16.116], [1.93, 0.504, 18.839]]}, "structure_after_r2SCAN": {"cell_angstrom": [10.5, 10.5, 30.0], "elements": "Si O O O O Si Si O O O Si O Si O O Si Si O Si Si O O O O O O O Si O O Si O O O O O O O Si O Si Si O O Si O Si O O O O Si O O O O Si O O O Si O O Si O O Si O O Si Si Si O O O O Hf O O Hf Hf O O O O O Hf O O O O O Hf O O O Hf O O O O O O Hf O O Hf Hf Hf O O O O O Hf O O Hf Hf Hf O O Hf O O Hf O O O O Hf Hf O O Hf O Hf O Hf Hf O Hf Hf O Pb O Pb Sm Pb Pb Sm Pb O O O O O Pb O O O", "tags": "11111010010010001101010101001101001111001001101010010010000111100101101111211121121112111212112221221111212212122111111222222121212211222212222211111111111111111", "positions_angstrom": [[8.805, 2.688, 12.729], [6.038, 10.016, 12.508], [-0.205, 5.891, 17.341], [-0.386, 8.177, 13.925], [8.041, 3.976, 13.308], [1.683, 9.349, 6.116], [0.565, 6.874, 10.473], [3.358, 4.165, 8.712], [4.925, 0.256, 5.874], [1.831, 7.649, 11.219], [9.61, 0.079, 6.301], [5.833, 0.377, 8.341], [7.318, 5.344, 13.938], [0.012, 7.313, 8.993], [5.95, 8.423, 5.544], [5.747, 9.278, 8.611], [7.7, 2.283, 10.125], [8.446, 9.172, 12.125], [7.364, 8.308, 6.389], [7.55, 0.021, 12.088], [2.105, 6.207, 7.96], [4.796, 1.562, 15.632], [8.967, 1.576, 6.123], [-0.217, 2.701, 13.375], [4.511, 8.769, 7.665], [5.556, 8.915, 10.153], [7.072, 8.589, 7.972], [4.584, 9.181, 6.071], [8.929, 2.772, 11.117], [3.64, 10.274, 11.482], [1.116, 0.447, 8.421], [5.778, 5.272, 13.509], [8.209, 4.13, 6.813], [3.106, 8.949, 5.393], [7.622, 5.443, 15.502], [3.034, 5.678, 12.696], [8.079, 1.228, 13.085], [7.42, 0.735, 10.64], [8.014, 2.541, 7.045], [8.266, 6.064, 8.713], [9.114, 7.791, 12.749], [0.682, 6.831, 7.588], [0.907, 7.991, 6.51], [1.172, 0.957, 14.729], [4.907, 9.304, 11.588], [1.533, 2.036, 8.406], [1.263, 2.013, 13.524], [8.243, 2.182, 8.617], [1.306, 5.395, 10.223], [2.145, 10.183, 7.428], [6.48, 2.259, 6.637], [2.523, 0.759, 10.9], [10.131, 0.107, 7.858], [10.202, 5.732, 6.932], [6.518, 3.356, 10.276], [7.892, 6.78, 6.219], [8.597, 5.654, 7.163], [3.987, 2.076, 7.446], [8.492, 9.428, 5.981], [9.827, 6.969, 11.491], [3.232, 6.876, 11.645], [3.79, 6.255, 10.201], [7.97, 6.698, 13.185], [5.31, 1.259, 7.078], [0.48, 10.253, 5.422], [3.368, 1.918, 10.111], [3.064, 2.584, 8.644], [1.456, -0.012, 9.938], [4.334, 7.926, 12.206], [2.675, 5.5, 9.279], [1.359, 6.0, 16.893], [4.939, 2.244, 17.069], [-0.482, 8.292, 20.339], [6.507, 8.352, 20.28], [1.251, 9.639, 22.438], [-0.516, 3.025, 20.354], [6.526, 9.798, 18.672], [2.958, 3.001, 20.517], [8.249, 9.639, 22.437], [2.803, 9.73, 18.716], [1.216, 7.157, 20.063], [3.001, 9.313, 24.251], [8.282, 8.618, 18.576], [2.868, 10.013, 16.729], [-0.518, 0.508, 20.547], [1.246, 1.666, 22.237], [9.725, 4.342, 18.699], [-0.459, 5.744, 20.385], [3.004, 5.764, 20.648], [4.75, 4.387, 22.437], [1.117, 8.622, 18.438], [8.251, 4.391, 22.44], [4.737, 7.295, 20.104], [3.064, 0.476, 20.443], [3.0, 1.62, 24.191], [-0.501, 6.872, 24.201], [3.002, 10.752, 22.72], [6.11, 3.356, 17.121], [6.5, 6.871, 24.196], [1.251, 4.391, 22.435], [8.225, 0.688, 18.562], [6.471, 0.75, 20.552], [9.826, 2.912, 17.232], [4.639, 1.808, 20.205], [-0.497, 4.061, 24.25], [5.148, 1.09, 18.297], [4.75, 8.166, 23.827], [-0.501, 10.754, 22.721], [6.41, 4.746, 18.576], [6.499, 4.061, 24.252], [7.876, 3.489, 19.232], [-0.501, 9.314, 24.25], [8.248, 1.667, 22.24], [4.749, 5.95, 18.547], [3.21, 4.478, 19.094], [6.54, 9.71, 16.719], [5.143, 3.627, 19.677], [8.34, 1.831, 20.2], [8.226, 7.174, 20.109], [8.249, 8.167, 23.827], [8.251, 6.918, 22.243], [3.001, 6.871, 24.199], [4.749, 2.915, 23.826], [4.748, 1.666, 22.24], [-0.5, 1.621, 24.193], [1.221, 2.051, 20.162], [6.498, 9.312, 24.251], [1.286, 3.68, 18.779], [4.748, 6.914, 22.243], [2.884, 8.274, 20.289], [8.25, 2.916, 23.826], [1.249, 8.168, 23.83], [2.246, 3.214, 13.952], [6.536, 5.812, 20.558], [-0.5, 5.506, 22.728], [4.751, 9.637, 22.435], [3.001, 5.504, 22.725], [6.501, 1.62, 24.197], [-0.543, 9.799, 18.814], [6.501, 5.503, 22.725], [1.249, 6.918, 22.246], [1.25, 2.916, 23.823], [6.501, 10.754, 22.723], [3.0, 4.062, 24.25], [6.93, 5.595, 10.321], [4.672, 8.884, 18.684], [4.414, 3.737, 12.857], [0.973, 9.281, 15.513], [8.562, 7.224, 16.381], [8.369, 1.355, 16.324], [1.49, 2.38, 16.674], [4.766, 9.852, 15.416], [1.681, 1.356, 12.115], [2.088, 6.16, 18.347], [8.067, 5.945, 18.422], [3.545, 2.949, 17.592], [1.76, 4.618, 16.146], [1.134, 5.313, 13.995], [-0.576, 10.144, 16.775], [1.604, 7.127, 15.778], [1.255, 0.816, 18.568]]}, "notes_on_the_results": {"known_limit": "Where our DFT code holds a lanthanide's 4f shell in the core, it uses pslibrary's PAW files with an added f projector. That projector was set by agreement with VASP, so a repeat in VASP isn't wholly independent. "}, "run_times": ["melt and quench of 2 cells with the learned potential PET-MAD, 64 runs (161 atoms): 2,015 to 6,331 s each on 4 vCPUs (AMD EPYC, Intel Xeon).", "r²SCAN relaxation in our DFT code, 127 runs (161 atoms): 126 to 974 s each on 16 vCPUs (AMD EPYC, Intel Xeon).", "HSE06 single point in our DFT code, 4 runs (161 atoms): 677 to 1,255 s each on 16 vCPUs (AMD EPYC, Intel Xeon)."]}